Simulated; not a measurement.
{"formula": "Ni3Zn2Ga", "space_group": "P4/mmm", "property": "orbital make-up of the electronic states", "method": {"name": "r²SCAN, with Löwdin's projections of the states", "program": "our DFT code", "known_error": "In our tests on 61 crystals, our DFT code and VASP agreed within 0.05 eV on a centre and 1 point on a share nine times in ten, but another choice of orbitals often changes a share by 10 to 60% of itself, and typically moves a centre by 0.1 eV, or by 0.3 for an early metal's d and 0.7 for a metal's p."}, "notes": ["Our DFT code projects the states on free atoms' orbitals, made orthogonal by Löwdin's method, and our own script averages over energy, so counts and shares are approximate.", "A shell's centre is the mean energy of the middle 80% of its filled states, over all its element's atoms, and its marks are the means around their 10% and 90% points. Its count includes its share of the bonds, so a formally empty shell has one too.", "In our tests against measurement (in arXiv:1505.05245 and arXiv:2007.11150), r²SCAN put the d states of Zn and Cd 1.6 to 3.2 eV too high.", "Energies are from the Fermi level, and states are counted down to −12 eV, or −17 for Zn 3d, Ga 4s and Ga 4p. A shell may have gaps between its marks, so its centre is a mean and needn't be a level. Weight in a distant band can pull a mark far out, and the centre too.", "Densities of states are of both spins, and are converged to about 5%, except beside narrow peaks and in dips. Those at the Fermi level are averaged over about 0.1 eV, so beside a steep edge they take in its tail.", "The rest of the states lies in shells that aren't named, such as most elements' outer s, or in no orbital, as between the atoms. Most metals' empty p shells aren't projected on, so their neighbours' counts and shares take in part of that weight."], "caution": "The crystal's structure or ground state is in some doubt; see the notes after the results.", "values": {"filled_shells": {"Ni 3d": {"electrons_per_atom": 9.0, "centre_eV": -2.0, "lower_mark_eV": -3.6, "upper_mark_eV": -1.0}, "Zn 3d": {"electrons_per_atom": 10.0, "centre_eV": -7.51, "lower_mark_eV": -8.0, "upper_mark_eV": -6.9}, "Ga 4s": {"electrons_per_atom": 1.1, "centre_eV": -7.9, "lower_mark_eV": -11.3, "upper_mark_eV": -4.0}, "Ga 4p": {"electrons_per_atom": 2.6, "centre_eV": -4.79, "lower_mark_eV": -9.3, "upper_mark_eV": -1.3}}, "states_at_the_fermi_level_per_eV_per_atom": 0.44, "mean_states_per_eV_per_atom_in_ranges_from_the_fermi_level": {"−1.5 to 0 eV": 1.08, "−0.3 to 0 eV": 0.39, "0 to 0.3 eV": 0.42, "0 to 1.5 eV": 0.34}, "shares_at_the_fermi_level_percent": {"Ni 3d": 64, "Ga 4p": 11, "Ga 4s": 1, "Zn 3d": 1, "the rest": 23}, "states_at_the_fermi_level_per_eV_per_atom_of_its_element": {"Ni 3d": 0.56, "Zn 3d": 0.01, "Ga 4s": 0.036, "Ga 4p": 0.3}}, "structure": {"cell": {"a": 2.707, "c": 9.578}, "sites": [["Ni", "1a", 0, 0, 0], ["Ni", "2g", 0, 0, 0.3365], ["Zn", "2h", 0.5, 0.5, 0.1654], ["Ga", "1d", 0.5, 0.5, 0.5]], "relaxed_in": "r²SCAN", "starting_structure": "a calculated one from the Alexandria database"}, "ground_state": {"method": "r²SCAN", "program": "our DFT code", "energy_above_hull_meV_per_atom": 14, "magnetic_order": "none"}, "notes_on_the_results": {"notes": ["Within 1.5 eV of the Fermi level the density of states, per eV and atom and averaged over about 0.1 eV, is highest (3.14) at −1.45 eV. It stays above half of that from −1.83 to −1.12 eV, which reaches beyond those 1.5 eV. Within 1.5 eV of the Fermi level it is lowest (0.22) at the upper end of that range.", "The remaining notes are on the crystal's structure and ground state.", "Another structure of this formula, one from Alexandria in space group P-3m1, lies 9 meV per atom below the crystal."]}, "run_times": {"this_property": ["Our DFT code, r²SCAN single point with density of states (6 atoms, 676 k-points, 4,032-point k-mesh for the density of states): 27 s on 4 vCPUs (AMD EPYC)."]}}